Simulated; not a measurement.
{"formula": "RhGeTe", "space_group": "P2_1/c", "property": "refractive index and optical absorption", "method": {"name": "r²SCAN by independent particles, moved to HSE06's gap, without excitons, local fields, phonons or spin–orbit coupling", "program": "dft", "known_error": "In our tests on 54 crystals with direct gaps over 1.2 eV, it missed the refractive index measured below the gap by 3% on average, while Abbe numbers were about a quarter too high, and absorption near the edge was often only half the measured."}, "notes": ["If p, d or f levels of Te form a band edge, spin–orbit coupling mixes them, which can brighten a weak or forbidden transition, though not one that parity forbids, and can shrink the spread between polarisations.", "The onsets share the error of HSE06's gap. In our tests on 13 compounds of Ru, Rh or Os without moments, to which it gave under 2.3 eV, HSE06's gap was always wider than the measured one, by 0.35 eV on average.", "Coordinates of k are in the reciprocal axes of the conventional cell."], "caution": "The crystal's structure or ground state is in some doubt; see the notes after the results.", "values": {"refractive_index_at_long_wavelengths": 4.56, "electronic_permittivity": 20.8, "refractive_index_at_589_nm": 4.82, "refractive_index_at_589_nm_by_polarisation": {"along b": 4.68, "at 29° from a": 4.45, "at 55° from c": 5.37}, "birefringence_at_long_wavelengths": 0.684, "birefringence_at_589_nm": 0.922, "abbe_number": null, "onset_of_direct_absorption_at_1_per_μm_eV": 1.03, "onset_above_band_gap_eV": 0.35, "onset_of_direct_absorption_at_10_per_μm_eV": 1.27, "direct_absorption_at_589_nm_per_μm": 37, "efficiency_of_an_ideal_solar_cell_0.5_μm_thick_by_direct_absorption_percent": 17.3}, "structure": {"cell": {"a": 6.464, "b": 6.384, "c": 6.496, "beta": 115.8}, "sites": [["Rh", "4e", 0.2196, 0.0082, 0.2111], ["Ge", "4e", 0.1458, 0.149, 0.8343], ["Te", "4e", 0.3397, 0.6226, 0.1407]], "relaxed_in": "r²SCAN", "starting_structure": "a calculated one from the Alexandria database"}, "ground_state": {"method": "r²SCAN", "program": "dft", "energy_above_hull_meV_per_atom": 0, "magnetic_order": "none"}, "notes_on_the_results": {"notes": ["Every transition is moved up by 0.30 eV, which makes the least direct gap 1.01 eV, as in HSE06. The band gap in HSE06 is 0.69 eV, and without phonons nothing is absorbed between the two.", "The transition across r²SCAN's least direct gap, at a point near k = (0.42, 0.46, −0.54), is weak: its Kane energy 2|p|²/m is 0.52 eV, as a mean over polarisations. The first transition at that point whose mean Kane energy is 1 eV or more lies 0.35 eV higher.", "Some polarisation reaches 1 per μm at 1.01 eV, and at 1.20 eV all of them do, a spread of 0.19 eV. The first polarisation lies along b and the last at 48° from a, 90° apart.", "Up to 8 eV, the mean ε₂, smoothed by 0.1 eV, has peaks of 22 at 2.7 eV and 22 at 3.7 eV.", "Light of 589 nm lies above the direct gap, so the index there is the real part of a complex one, which we haven't tested and which can change fast with the wavelength. The mean index doesn't rise from 656 nm to 486, where it is 4.89 and 4.87, so it has no Abbe number.", "Sunlight (AM1.5G) offers 61.0 mA/cm² above the band gap of 0.69 eV, of which a film 500 nm thick on a mirror, with no reflection at its front, absorbs 46.5 by direct transitions. With only the radiative loss of a perfect absorber with that gap, a film's efficiency would be 17.3%.", "The remaining notes are on the crystal's structure and ground state.", "In r²SCAN, a gap as narrow as this crystal's is often half the real one, or less."]}, "run_times": {"this_property": ["HSE06 single point with band energies, 2 runs (12 atoms, 72 k-points): 23 s (bands at 1 k-point) and 33 s (bands at 7 k-points) on 16 vCPUs (AMD EPYC).", "HSE06 single point (12 atoms, 72 k-points): 29 s on 16 vCPUs (AMD EPYC).", "r²SCAN single point with independent-particle optics (12 atoms, 150 k-points, 75-point k-mesh for the optics, 161 bands, k·p interpolation between the k-points): 98 s on 4 vCPUs (AMD EPYC).", "r²SCAN single point with independent-particle optics (12 atoms, 150 k-points, 1 k-point for the optics, 38 empty bands): 42 s on 4 vCPUs (AMD EPYC).", "Together these used 32 vCPU-minutes."]}}